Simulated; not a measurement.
{"formula": "HfPdSb", "space_group": "Pnma", "property": "relaxed structure and formation energy", "method": {"name": "r²SCAN", "program": "dft", "known_error": "On compounds other than oxides and halides in our tests, it missed measured formation enthalpies by 0.06 eV per atom and volumes by 1.6% on average. Its competing phases and elements may have used one too. Put on one zero, their energies agreed within 0.13 meV per atom in nine of ten, but about one magnetic run in fifty ended in another state."}, "notes": ["A learned potential took the relaxation's first steps, and DFT finished it. No distortion of lower symmetry was looked for, except any that an order of spins or orbitals brings, so the crystal may be unstable against one.", "The values with spin–orbit coupling rest on a further run, with no atom moved. All the others leave it out.", "The hull is built from a list of measured and predicted phases of these elements, in the same method. Most of those were relaxed by a learned potential and then loosely by DFT, which in a few left the potential's cell as it was.", "In our tests the cohesive energies of 22 transition metals missed by 0.4 eV per atom on average, and a compound carries its elements' errors in proportion.", "The states at the Fermi level are averaged over about 0.1 eV.", "Our list of phases has no other structure of this formula, so none was compared."], "structure": {"cell": {"a": 6.642, "b": 4.393, "c": 7.951}, "sites": [["Hf", "4c", 0.0166, 0.25, 0.2078], ["Pd", "4c", 0.1662, 0.25, 0.5754], ["Sb", "4c", 0.2578, 0.25, 0.9]], "relaxed_in": "r²SCAN", "before_relaxation": {"source": "a calculated one from the Materials Cloud three-dimensional crystals database, as copied in the data set Massive Atomic Diversity", "space_group": "Pnma", "cell": {"a": 6.554, "b": 4.375, "c": 7.905}, "sites": [["Hf", "4c", 0.0157, 0.25, 0.2082], ["Pd", "4c", 0.1711, 0.25, 0.5754], ["Sb", "4c", 0.2592, 0.25, 0.9006]]}}, "values": {"formation_energy_eV_per_atom": -0.624, "energy_above_hull_meV_per_atom": 117, "cohesive_energy_eV_per_atom": 4.96, "band_gap_eV": 0.0, "states_at_fermi_level_per_eV_per_atom": 0.33, "unenhanced_sommerfeld_coefficient_mJ_per_K2_per_mol_of_atoms": 0.77, "density_g_per_cm3": 11.64, "volume_Å3_per_atom": 19.33, "magnetic_order": "none", "formation_energy_with_spin_orbit_eV_per_atom": -0.617, "band_gap_with_spin_orbit_eV": 0.0, "states_at_fermi_level_with_spin_orbit_per_eV_per_atom": 0.34, "dimensions_of_bonding": 3, "is_polar": false, "nearest_neighbours_Å": {"Pd–Sb": 2.65, "Hf–Sb": 2.93}, "neighbours": {"Hf": "5 Sb (1 at 2.93, 2 at 2.98 and 2 at 3.07 Å), 6 Pd at 3.04 to 3.24 Å and 2 Hf at 3.39 Å", "Pd": "4 Sb (3 at 2.65 and 1 at 2.72 Å) and 6 Hf at 3.04 to 3.24 Å", "Sb": "4 Pd (3 at 2.65 and 1 at 2.72 Å) and 5 Hf (1 at 2.93, 2 at 2.98 and 2 at 3.07 Å)"}, "shortest_distances_of_other_pairs_Å": {"Pd–Pd": 3.34}, "lowest_mixture_of_other_formulas": [{"formula": "Hf3Pd4Sb4", "space_group": "I-42m", "share_of_atoms": 0.524, "formation_energy_eV_per_atom": -0.753, "structure_is_from": "OQMD"}, {"formula": "HfSb", "space_group": "Cmcm", "share_of_atoms": 0.286, "formation_energy_eV_per_atom": -0.624, "structure_is_from": "the Materials Project"}, {"formula": "HfPd3", "space_group": "P6_3/mmc", "share_of_atoms": 0.191, "formation_energy_eV_per_atom": -0.881, "structure_is_from": "the Materials Project"}], "energy_above_that_mixture_meV_per_atom": 117}, "notes_on_the_results": {"notes": ["The formation energy is relative to hcp Hf, fcc Pd (ferromagnetic in r²SCAN, unlike the real metal; the moments lower it by about 10 meV per atom) and rhombohedral Sb.", "No lower state came from starting with parallel or opposed spins."]}, "run_times": {"relaxation_and_ground_state": ["r²SCAN single point, 7 runs (12 atoms): from 13 s (54 k-points, spin-polarised) to 43 s (144 k-points, spin-polarised, light settings) on 4 vCPUs (AMD EPYC), summing to 2.9 min.", "r²SCAN single point, 4 runs: from 13 s (12 atoms, 144 k-points, spin-polarised, light settings) to 36 s (24 atoms, 72 k-points, spin-polarised, light settings) on 16 vCPUs (AMD EPYC), summing to 88 s.", "r²SCAN relaxation (12 atoms, 168 k-points, 8 steps): 20 s on 16 vCPUs (AMD EPYC).", "r²SCAN single point with band energies (12 atoms, 200 k-points, bands at 198 k-points): 19 s on 16 vCPUs (AMD EPYC).", "r²SCAN single point with density of states (12 atoms, 108 k-points, 864-point k-mesh for the density of states): 13 s on 16 vCPUs (AMD EPYC).", "r²SCAN+SOC single point with density of states (12 atoms, 108 k-points, 864-point k-mesh for the density of states): 56 s on 16 vCPUs (AMD EPYC).", "Together these used 64 vCPU-minutes."]}}